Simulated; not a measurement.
{"title": "The residual resistivity of ZrN (rock salt) with Cl on sites of N, 5.8 for each 100 of all its sites, which is 12% of its N sites", "composition, at.%": {"Zr": 50.0, "N": 44.2, "Cl": 5.8}, "the perfect crystal": "ZrN (rock salt), Fm-3m (225)", "series": ["The residual resistivity of ZrN (rock salt) with Cl on sites of N", "The residual resistivity of ZrN (rock salt) with defects, about 6 for each 100 of all the crystal's sites", "The residual resistivity of nitrides with Cl on sites of N, about 6 for each 100 of all the crystal's sites"], "method": "The Kubo–Greenwood formula, summed by our own script on the levels and velocities of plane-wave PAW DFT in VASP 6.6.1, in r²SCAN, PBEsol and LDA, all on structures that PBEsol relaxed at 520 eV on 2×2×2 k-points. Each method has one self-consistent run on each cell, on 8 other inequivalent k-points, at 400 eV, with a Gaussian smearing of 0.1 eV and the PBE PAW datasets N, Cl and Zr_sv. The runs have no spin, and no moments were tried. A periodic cell conducts perfectly by itself, so each one's conductivity, as a mean over directions, was summed with an added scattering rate η of 0.1 to 0.5 eV (a Lorentzian's half width), and fitted to 1/(ρ + aη) + cη. The result is the cells' mean ρ, and the extrapolation is our own. The atoms are at rest, so it leaves out phonons, as well as grain boundaries, surfaces, spin–orbit coupling and localisation beyond the cell.", "structures found by": "Three supercells of different shapes each had 104 Zr and 104 N sites. In each, 12 random N atoms were replaced by Cl. Each cell was shaken and relaxed on the learned potential PET-MAD, and PBEsol then relaxed its atoms and its cell. The disorder is frozen in, and wasn't annealed. We didn't calculate whether the crystal would hold so much, or would hold it in this form, so a real film may instead have other defects, clusters or a second phase.", "our tests": "We compared about 680 of our results with about 3 defects for each 100 sites, in PBEsol, with the dilute limit by another method and program, which they needn't match exactly. In hosts with ample carriers, about 530 defects with no spin gave a median of 0.99 times that limit, with four fifths between 0.78 and 1.22 times, and all between 0.3 and 2.5. Another 70 weak scatterers, whose limit is under 5 µΩ·cm, gave 0.8 to 2.3 times, and 34 that were run with spin 0.2 to 1.9. In semimetals and other hosts with few carriers, 46 gave 0.1 to 3.3 times. That leaves out the cases that we call unresolved and ten whose guests lay in another place, and no larger amount was compared. The functionals share these errors, so their spread is no bound on them.", "lab check": "This method narrowly passed its lab check on crystals. r²SCAN (or PBEsol, for three with moments) was off by a factor of 1.32 on average, where our limit for passing is 1.35, against the measured residual resistivities of 21 crystals with 2 to 26% of vacancies or solutes. It gave 0.6 to 1.3 times the measured value, but 3.5 times for one nitride whose perfect crystal is unstable. It put in the right order all ten pairs that differ only in amount, and whose measured values differ by over 20%. None had interstitials or exchanged atoms, and none was of NiAl, TiN, Ru, Mo, Rh or Ir.", "results": {"r²SCAN": {"the residual resistivity, in µΩ·cm": 36.1, "the same from each cell alone, µΩ·cm": [33.8, 40.3, 34.1], "the same from η of 0.2 to 0.6 eV, µΩ·cm": 38.6, "the same for the perfect crystal, which should give zero, µΩ·cm": 0.1, "states at the Fermi level, per eV and atom": 0.34, "the perfect crystal's states there": 0.31}, "PBEsol": {"the residual resistivity, in µΩ·cm": 34.0, "the same from each cell alone, µΩ·cm": [31.8, 38.1, 32.1], "the same from η of 0.2 to 0.6 eV, µΩ·cm": 36.4, "the same for the perfect crystal, which should give zero, µΩ·cm": 0.1, "states at the Fermi level, per eV and atom": 0.35, "the perfect crystal's states there": 0.32}, "LDA": {"the residual resistivity, in µΩ·cm": 33.9, "the same from each cell alone, µΩ·cm": [31.8, 37.9, 32.0], "the same from η of 0.2 to 0.6 eV, µΩ·cm": 36.3, "the same for the perfect crystal, which should give zero, µΩ·cm": 0.1, "states at the Fermi level, per eV and atom": 0.35, "the perfect crystal's states there": 0.32}}, "the methods' range, as % of their mean": 6, "the resistivity over the number of defects for each 100 of all the sites, µΩ·cm": {"r²SCAN": 6.3, "PBEsol": 5.9, "LDA": 5.9}, "each element's rough share of the states at the Fermi level within the atoms' spheres, in r²SCAN, %": {"Zr": 84, "N": 15, "Cl": 1}, "the relaxed cells, in PBEsol": {"density, g/cm³": 7.18, "the perfect crystal's density, g/cm³": 7.4, "swelling over the perfect crystal with as many sites, % by volume (unsure by 0.5 points or more)": 5.4, "the largest principal strain of any cell against the perfect crystal, at equal volumes, % (unsure by up to 2 points)": 0.5, "rms move of the atoms from their sites, Å": 0.15, "shortest and typical distance from an atom of the first element to the nearest of the second, Å": {"Cl–Cl": [2.88, 3.1], "Cl–N": [2.99, 3.17], "Cl–Zr": [2.39, 2.46], "N–N": [3.08, 3.2], "N–Zr": [2.08, 2.21], "Zr–Zr": [2.79, 3.08]}}, "the first cell": {"vectors, Å": [[6.954, -9.276, 6.944], [-11.578, -6.953, -0.007], [4.632, -6.968, -11.584]], "atoms, Å": [["N", -2.33, -18.58, -4.59], ["N", -2.33, -9.26, -9.27], ["N", 9.21, -13.9, -2.2], ["N", 0.01, -18.52, -2.33], ["N", 2.3, -11.6, -6.93], ["N", 4.58, -9.35, -6.92], ["N", -4.63, -13.91, -6.96], ["N", -0.03, -16.17, -4.65], ["N", 2.31, -13.92, -4.63], ["N", 4.62, -11.6, -4.61], ["N", -4.64, -16.22, -4.65], ["N", 2.25, -16.23, -2.32], ["N", 4.6, -13.92, -2.31], ["N", 6.95, -11.53, -2.31], ["N", -2.29, -16.24, -2.27], ["N", -4.63, -9.27, -6.97], ["N", 4.63, -16.24, -0.05], ["N", 6.88, -13.91, 0.01], ["N", -2.31, -18.57, -0.01], ["N", -2.25, -11.46, -6.97], ["N", 0.0, -9.26, -6.96], ["N", 2.31, -6.97, -6.98], ["N", -2.32, -13.92, -4.65], ["N", 0.0, -11.61, -4.7], ["N", 2.32, -9.29, -4.65], ["N", 4.66, -6.97, -4.63], ["N", -4.64, -11.61, -4.68], ["N", -0.01, -13.94, -2.35], ["N", 2.3, -11.68, -2.31], ["N", 4.65, -9.27, -2.33], ["N", -4.56, -13.96, -2.35], ["N", 0.01, -16.25, -0.03], ["N", 2.32, -13.91, -0.01], ["N", 4.73, -11.61, -0.07], ["N", -4.58, -16.24, -0.02], ["N", -4.65, -6.98, -4.76], ["N", 4.64, -13.9, 2.26], ["N", 7.0, -11.61, 2.3], ["N", -2.3, -16.25, 2.26], ["N", -2.34, -9.28, -4.68], ["N", -0.01, -6.97, -4.69], ["N", 2.33, -4.64, -4.63], ["N", -6.94, -9.3, -4.66], ["N", -2.3, -11.73, -2.33], ["N", 0.01, -9.3, -2.5], ["N", -6.96, -11.62, -2.24], ["N", -2.29, -13.95, -0.03], ["N", 2.35, -9.28, 0.0], ["N", 4.79, -6.97, -0.04], ["N", -4.67, -11.69, -0.02], ["N", 0.03, -14.01, 2.29], ["N", 2.33, -11.6, 2.3], ["N", 4.78, -9.29, 2.26], ["N", -4.57, -13.93, 2.18], ["N", -7.05, -6.98, -2.33], ["N", 2.31, -13.93, 4.62], ["N", -4.55, -16.19, 4.59], ["N", -4.66, -9.3, -2.36], ["N", 0.03, -4.59, -2.33], ["N", -9.21, -9.2, -2.33], ["N", -2.35, -9.32, -0.02], ["N", 2.33, -4.64, 0.04], ["N", -6.94, -9.27, -0.06], ["N", -2.29, -11.6, 2.29], ["N", 2.33, -6.97, 2.43], ["N", -6.93, -11.59, 2.28], ["N", -2.24, -13.92, 4.61], ["N", -0.08, -11.6, 4.73], ["N", 2.3, -9.28, 4.55], ["N", 0.04, -18.59, -6.95], ["N", -6.91, -4.63, 0.0], ["N", 6.96, -18.49, -4.65], ["N", 9.26, -16.2, -4.57], ["N", -2.33, -4.6, 0.04], ["N", -0.02, -2.29, -0.01], ["N", -9.33, -6.94, -0.01], ["N", -4.7, -9.25, 2.28], ["N", -2.32, -6.98, 2.46], ["N", 0.01, -4.55, 2.34], ["N", -4.61, -16.23, -9.26], ["N", 2.36, -16.24, -6.94], ["N", 4.57, -13.89, -6.88], ["N", 6.91, -11.61, -6.93], ["N", 2.3, -18.54, -4.64], ["N", 4.62, -16.24, -4.58], ["N", 6.84, -13.92, -4.61], ["N", -2.34, -13.9, -9.27], ["N", 0.0, -11.67, -9.27], ["N", 2.3, -9.26, -9.18], ["N", 4.72, -6.99, -9.26], ["N", -4.59, -11.59, -9.26], ["N", 0.01, -13.91, -6.89], ["Cl", 6.95, -16.23, -2.36], ["Cl", -6.96, -11.6, -6.87], ["Cl", 2.31, -6.97, -2.23], ["Cl", 0.04, -11.62, 0.05], ["Cl", 4.61, -11.7, 4.67], ["Cl", -2.55, -7.18, -2.16], ["Cl", 0.26, -6.85, -0.08], ["Cl", 0.05, -9.31, 2.22], ["Cl", 4.7, -6.9, 4.75], ["Cl", -0.11, -20.84, -4.83], ["Cl", -4.61, -6.97, -0.07], ["Cl", -2.3, -16.03, -6.96], ["Zr", 6.75, -13.91, -6.97], ["Zr", 2.45, -20.85, -4.6], ["Zr", 4.62, -18.54, -4.61], ["Zr", 6.97, -16.26, -4.89], ["Zr", 8.98, -13.92, -4.33], ["Zr", -0.04, -13.89, -9.05], ["Zr", 2.31, -11.61, -9.23], ["Zr", 4.66, -9.3, -9.25], ["Zr", -2.29, -18.43, -6.96], ["Zr", 0.19, -16.28, -6.95], ["Zr", 2.32, -13.91, -6.92], ["Zr", 4.6, -11.57, -6.89], ["Zr", -0.02, -18.32, -4.63], ["Zr", 2.3, -16.23, -4.63], ["Zr", 4.62, -13.92, -4.59], ["Zr", 6.94, -11.57, -4.65], ["Zr", 0.05, -20.86, -2.37], ["Zr", 2.3, -18.58, -2.33], ["Zr", 4.39, -16.23, -2.35], ["Zr", 6.88, -13.66, -2.29], ["Zr", -4.63, -13.9, -9.23], ["Zr", -2.31, -11.59, -9.3], ["Zr", -0.03, -9.5, -9.25], ["Zr", 2.57, -6.92, -9.21], ["Zr", -4.8, -16.29, -6.95], ["Zr", -2.33, -13.61, -6.95], ["Zr", 0.0, -11.57, -6.94], ["Zr", 2.3, -9.28, -6.96], ["Zr", 4.65, -7.17, -6.93], ["Zr", -2.35, -16.27, -4.45], ["Zr", -0.02, -13.95, -4.66], ["Zr", 2.32, -11.61, -4.65], ["Zr", 4.63, -9.27, -4.59], ["Zr", -2.28, -18.55, -2.3], ["Zr", 0.03, -16.24, -2.35], ["Zr", 2.29, -13.88, -2.32], ["Zr", 4.61, -11.59, -2.34], ["Zr", 0.01, -18.35, -0.04], ["Zr", 2.32, -16.24, 0.0], ["Zr", 4.65, -13.95, -0.03], ["Zr", 6.96, -11.57, 0.01], ["Zr", -4.43, -11.56, -6.99], ["Zr", -2.31, -9.27, -6.98], ["Zr", -0.01, -6.96, -6.78], ["Zr", 2.07, -4.66, -6.95], ["Zr", -4.61, -13.91, -4.7], ["Zr", -2.33, -11.61, -4.65], ["Zr", 0.0, -9.3, -4.66], ["Zr", 2.36, -6.95, -4.82], ["Zr", -4.61, -16.28, -2.34], ["Zr", -2.3, -13.91, -2.33], ["Zr", 0.01, -11.63, -2.54], ["Zr", 2.34, -9.53, -2.34], ["Zr", 4.88, -6.98, -2.35], ["Zr", -2.31, -16.25, -0.03], ["Zr", 0.0, -14.14, -0.04], ["Zr", 2.56, -11.58, 0.01], ["Zr", 4.69, -9.28, -0.06], ["Zr", -2.26, -18.58, 2.27], ["Zr", -0.02, -16.23, 2.29], ["Zr", 2.35, -13.89, 2.29], ["Zr", 4.68, -11.6, 2.13], ["Zr", -6.94, -11.63, -4.37], ["Zr", -4.66, -9.33, -4.66], ["Zr", -2.35, -6.94, -4.75], ["Zr", -0.02, -4.61, -4.61], ["Zr", -4.63, -11.63, -2.37], ["Zr", -2.33, -9.6, -2.4], ["Zr", -0.17, -6.94, -2.57], ["Zr", 2.3, -4.42, -2.3], ["Zr", -4.58, -13.94, 0.0], ["Zr", -2.5, -11.63, 0.0], ["Zr", -0.11, -9.21, -0.37], ["Zr", 2.65, -7.01, 0.32], ["Zr", -4.6, -16.27, 2.29], ["Zr", -2.26, -13.92, 2.25], ["Zr", 0.0, -11.87, 2.56], ["Zr", 2.62, -9.32, 2.35], ["Zr", 4.7, -6.95, 2.2], ["Zr", -2.3, -16.24, 4.59], ["Zr", -0.01, -13.94, 4.65], ["Zr", 2.09, -11.59, 4.59], ["Zr", 4.71, -9.29, 4.62], ["Zr", -6.95, -9.28, -2.31], ["Zr", -4.92, -6.94, -2.63], ["Zr", -2.26, -4.82, -2.35], ["Zr", 0.19, -2.26, -2.38], ["Zr", -6.94, -11.6, -0.03], ["Zr", -4.62, -9.52, -0.05], ["Zr", -2.13, -6.96, 0.3], ["Zr", -0.05, -4.41, -0.04], ["Zr", -4.64, -11.58, 2.33], ["Zr", -2.54, -9.31, 2.3], ["Zr", -0.03, -6.71, 2.48], ["Zr", 2.35, -4.62, 2.35], ["Zr", -4.36, -13.92, 4.3], ["Zr", -2.31, -11.6, 4.62], ["Zr", 4.59, -16.22, -6.76], ["Zr", -9.25, -9.26, 0.02], ["Zr", -7.16, -6.94, 0.01], ["Zr", -4.6, -4.4, -0.03], ["Zr", -2.34, -2.25, 0.27], ["Zr", 0.01, -0.18, -0.01], ["Zr", -6.93, -9.31, 2.11]]}, "run_times": ["relaxations with the learned potential PET-MAD, and not DFT, 4 runs (208 atoms): 28 to 38 s each on 4 vCPUs (AMD EPYC).", "PBEsol relaxation, in VASP, 4 runs (208 atoms): 1,912 to 6,675 s each on 32 vCPUs (AMD EPYC, Intel Xeon).", "r²SCAN single point with optical matrix elements, in VASP, 6 runs (208 atoms): 1,809 to 4,899 s each on 32 vCPUs (AMD EPYC, Intel Xeon).", "PBEsol single point with optical matrix elements, in VASP, 6 runs (208 atoms): 1,784 to 3,991 s each on 32 vCPUs (AMD EPYC, Intel Xeon).", "LDA single point with optical matrix elements, in VASP, 6 runs (208 atoms): 1,655 to 2,911 s each on 32 vCPUs (AMD EPYC, Intel Xeon)."]}